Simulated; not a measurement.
{"formula": "SrAgP", "space_group": "I4_1md", "property": "relaxed structure and formation energy", "method": {"name": "r²SCAN", "program": "dft", "known_error": "On compounds other than oxides and halides in our tests, it missed measured formation enthalpies by 0.06 eV per atom and volumes by 1.6% on average. Its competing phases and elements may have used any of our builds. Put on one zero, their energies agreed within 0.13 meV per atom in nine of ten, but about one magnetic run in fifty ended in another state."}, "notes": ["A learned potential took the relaxation's first steps, and DFT finished it. No distortion of lower symmetry was looked for, except any that an order of spins or orbitals brings, so the crystal may be unstable against one.", "The hull is built from a list of measured and predicted phases of these elements, in the same method. Most of those were relaxed by a learned potential and then loosely by DFT, which in a few left the potential's cell as it was.", "In our tests the cohesive energies of 22 transition metals missed by 0.4 eV per atom on average, and a compound carries its elements' errors in proportion.", "The formation energy is relative to fcc Sr (ferromagnetic in r²SCAN, unlike the real metal; the moments lower that metal by about 8 meV per Sr atom), fcc Ag and black P (measured enthalpies usually start from red P or else from white P, which lies higher)."], "caution": "Some of these results are doubtful; see the notes after them.", "values": {"formation_energy_eV_per_atom": -0.829, "energy_above_hull_meV_per_atom": 61, "cohesive_energy_eV_per_atom": 3.51, "band_gap_eV": 0.27, "gap_is_direct": false, "least_direct_gap_eV": 0.51, "density_g_per_cm3": 5.29, "volume_Å3_per_atom": 23.68, "magnetic_order": "none", "dimensions_of_bonding": 3, "is_polar": true, "nearest_neighbours_Å": {"Ag–P": 2.51, "Sr–P": 3.3}, "neighbours": {"Sr": "6 P (4 at 3.30 and 2 at 3.34 Å) and 6 Ag (4 at 3.31 and 2 at 3.32 Å) [SrP₆ trigonal prism]", "Ag": "3 P (2 at 2.51 and 1 at 2.53 Å) [AgP₃ trigonal plane]", "P": "3 Ag (2 at 2.51 and 1 at 2.53 Å) and 6 Sr (4 at 3.30 and 2 at 3.34 Å)"}, "lowest_mixture_of_other_formulas": [{"formula": "SrP", "space_group": "P-62m", "share_of_atoms": 0.667, "formation_energy_eV_per_atom": -1.251, "structure_is_from": "the Materials Project"}, {"formula": "Ag", "share_of_atoms": 0.333}], "energy_above_that_mixture_meV_per_atom": 5}, "measured": ["Measured on SrAgP (P63/mmc): volume 23.09 Å³/atom (diffraction)."], "structure": {"cell": {"a": 4.324, "c": 15.198}, "sites": [["Sr", "4a", 0, 0, 0], ["Ag", "4a", 0, 0, 0.4161], ["P", "4a", 0, 0, 0.5823]], "relaxed_in": "r²SCAN", "before_relaxation": {"source": "a calculated one from the Alexandria database", "space_group": "I4_1md", "cell": {"a": 4.349, "c": 15.29}, "sites": [["Sr", "4a", 0, 0, 0], ["Ag", "4a", 0, 0, 0.4158], ["P", "4a", 0, 0, 0.582]]}}, "notes_on_the_results": {"notes": ["With a gap as narrow as this crystal's, r²SCAN can put the wrong valley lowest, as it does in Ge.", "Through its 6 P, Sr shares faces with 2 Sr, edges with 6 Sr and 6 Ag, and corners with 12 Sr (Sr–P–Sr 135°) and 6 Ag. Through its 3 P, Ag shares edges with 6 Sr, and corners with 6 Sr and 6 Ag (Ag–P–Ag 119 to 120°).", "The crystal lies 61 meV per atom above another structure of this formula, a measured one (COD 7209350) in space group P6_3/mmc. That structure has a formation energy of −0.890 eV per atom and 23.4 Å³ per atom, and is listed with 6 atoms in its primitive cell. On its own mesh of k-points, that structure's gap is 0.6 eV in r²SCAN (a full calculation, which looks between those k-points, may find it up to 1 eV narrower, or closed).", "No moments survive from a start with parallel spins.", "The band gap is indirect, from a point near k = (0.4, 0, 1) to the zone-boundary point k = (0.5, 0.5, 0). The least direct gap lies at Γ. Here k is in the reciprocal axes of the conventional cell.", "In r²SCAN, a gap as narrow as this crystal's is often half the real one, or less."]}, "run_times": {"relaxation_and_ground_state": ["The learned potential PET-MAD, first guess at the structure, which DFT may not use (6 atoms): 11 s on 4 vCPUs (Intel Xeon).", "r²SCAN single point, 4 runs (6 atoms): from 7 s (100 k-points, light settings) to 12 s (288 k-points) on 4 vCPUs (AMD EPYC), summing to 40 s.", "r²SCAN relaxation (6 atoms, 147 k-points, 5 steps): 11 s on 4 vCPUs (AMD EPYC).", "r²SCAN single point with band energies, 5 runs (6 atoms, 147 k-points): from 7 s (bands at 16 k-points) to 12 s (bands at 88 k-points) on 4 vCPUs (AMD EPYC), summing to 49 s.", "Together these used 7.4 vCPU-minutes."]}}